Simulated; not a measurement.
{"formula": "BaAl4O7", "space_group": "Pmn2_1", "property": "electric field gradients and quadrupole couplings", "method": {"name": "r²SCAN", "program": "dft", "known_error": "In our tests on 74 crystals, 83 quadrupole couplings of various elements lay typically 10% from the measured ones, and within 25% four times in five, though small ones can be far off."}, "notes": ["The gradients are for atoms at rest. Vzz is the tensor's principal value of largest size. A coupling is the size of eQVzz/h, for the isotope's tabulated quadrupole moment Q (Stone, IAEA, INDC(NDS)-0833, 2021). A site's number counts its element's sites in the structure's order.", "The remaining notes are on the crystal's structure and ground state.", "The gap in r²SCAN is typically 20 to 30% too narrow, by our tests."], "caution": "Some of these results are doubtful; see the notes after them.", "structure": {"cell": {"a": 12.823, "b": 5.151, "c": 4.902}, "sites": [["Ba", "2a", 0, 0.1774, 0], ["Al", "4b", 0.1188, 0.6794, 0.4802], ["Al", "4b", 0.2495, 0.1781, 0.4708], ["O", "2a", 0, 0.7966, 0.3668], ["O", "4b", 0.1324, 0.735, 0.8288], ["O", "4b", 0.1365, 0.3515, 0.4076], ["O", "4b", 0.2232, 0.8641, 0.3259]], "relaxed_in": "r²SCAN", "starting_structure": "a calculated one from the Alexandria database"}, "values": {"sites": {"Ba": {"Vzz_1e21_V_per_m2": 6.21, "asymmetry": 0.55, "isotope": "137Ba", "quadrupole_coupling_size_MHz": 35.4, "highest_NQR_line_MHz": 18.6}, "Al1": {"Vzz_1e21_V_per_m2": 2.08, "asymmetry": 0.29, "Vzz_axis": "towards a neighbouring O", "isotope": "27Al", "quadrupole_coupling_size_MHz": 7.36, "highest_NQR_line_MHz": 2.17}, "Al2": {"Vzz_1e21_V_per_m2": -2.8, "asymmetry": 0.44, "Vzz_axis": "at 26° to its shortest bond (to O)", "isotope": "27Al", "quadrupole_coupling_size_MHz": 9.92, "highest_NQR_line_MHz": 2.88}, "O1": {"Vzz_1e21_V_per_m2": -2.75, "asymmetry": 0.86, "isotope": "17O", "quadrupole_coupling_size_MHz": 1.7, "highest_NQR_line_MHz": 0.46}, "O2": {"Vzz_1e21_V_per_m2": 2.07, "asymmetry": 0.31, "isotope": "17O", "quadrupole_coupling_size_MHz": 1.28, "highest_NQR_line_MHz": 0.378}, "O3": {"Vzz_1e21_V_per_m2": 2.21, "asymmetry": 0.58, "isotope": "17O", "quadrupole_coupling_size_MHz": 1.37, "highest_NQR_line_MHz": 0.389}, "O4": {"Vzz_1e21_V_per_m2": -3.88, "asymmetry": 0.21, "isotope": "17O", "quadrupole_coupling_size_MHz": 2.4, "highest_NQR_line_MHz": 0.715}}}, "ground_state": {"method": "r²SCAN", "program": "dft", "energy_above_hull_meV_per_atom": 38, "magnetic_order": "none"}, "notes_on_the_results": {"notes": ["By Löwdin's projections, Al1's p orbital along the axis of Vzz holds 0.40 electrons, and the two across it 0.41 each on average; Al2's p orbital along the axis of Vzz holds 0.42 electrons, and the two across it 0.38 each on average. These counts move charge from anions to cations, so they compare only between sites with like neighbours, and to about 0.03 electron. In our tests an imbalance of under 0.2 electron followed the gradient poorly.", "Where the asymmetry is near 1, Vzz's sign and axis say little.", "The remaining notes are on the crystal's structure and ground state.", "Another structure of this formula, one built by analogy with a form of SrAl₄O₇, in space group C2/c, lies 21 meV per atom below the crystal."]}, "run_times": {"this_property": ["r²SCAN single point with electric field gradients (24 atoms, 120 k-points): 20 s on 4 vCPUs (AMD EPYC).", "r²SCAN single point (24 atoms, 120 k-points): 53 s on 4 vCPUs (Intel Xeon).", "Together these used 4.9 vCPU-minutes."]}}